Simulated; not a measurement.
{"property": "core-level binding energies and their shifts (XPS)", "surface": "bare W(110)", "species": "Ru(C6H6)(chd) ((benzene)(1,3-cyclohexadiene)ruthenium), adsorbed whole. Its Ru is bonded to 4 W of the surface; 3 of its C are each bonded to 1 W of the surface; 3 of its C are each bonded to 2 W of the surface; 1 of its C is bonded to 3 W of the surface; 2 of its H are each bonded to 1 W of the surface. Within the adsorbate 6 Ru–C bonds opened.", "structure_from": "r²SCAN+rVV10 in our DFT code relaxed it, after a search with a learned potential. It's the lowest structure found in which the adsorbate stays whole, and its reactions, which may lead lower, weren't searched for. In that functional it lies at -5.85 eV from the clean slab and the free adsorbate.", "series": ["Core levels after adsorption of compounds of Ru on bare W(110), changing the ligands", "Core levels after adsorption of Ru(C6H6)(chd) on the close-packed faces of bare metals, changing the metal", "Core levels after adsorption of Ru(C6H6)(chd) on the metals, nitrides and oxides that meet in selective deposition, changing the surface"], "slab": "The slab was cut from the bulk crystal, with 4 atomic layers. The lowest 2 are held at the bulk's places. Here its cell has 64 W, Ru, 12 C and 14 H in all, on 1.13 nm², which makes 0.88 of the added species per nm².", "definition": "A binding energy is the energy that takes one electron out of that atom's core shell, with the other electrons relaxed and the nuclei held, as in the main line of an X-ray photoelectron spectrum (XPS). It counts from the Fermi level. For a shift from a gas, the clean face's work function is added. A shift is this line less the other, so that a positive one is a higher binding energy. Its initial-state part is the change in the depth of the shell's Kohn–Sham level without a hole, and its final-state part is the rest, which is negative where the hole is better screened. Satellites, multiplets and vibrations are left out.", "method": "Plane-wave PAW DFT in VASP 6.6.1, in r²SCAN, RPBE and PBEsol, all on that one structure, with a cutoff of 450 eV, real-space projectors, Gaussian smearing of 0.15 eV, a Γ-centred 3×3 mesh, and the Coulomb kernel cut off across the vacuum. The PAW files are W_sv_GW, Ru, C and H. Each energy is the difference of two self-consistent total energies, with and without the hole (ΔSCF). The hole is spherical and has no spin, and the rest of the core is frozen. The runs have no spin. The electron goes to the Fermi level. Our own classical correction, for a charge and its mirror image with the calculated dipole, takes out the repulsion of the hole's periodic images. Charges are Bader's, from critic2, and count the hole's own. They're only a rough guide to a shift, since a hole makes its atom's basin swell, and the border between two atoms of one element moves easily. So a species' gain of Bader electrons overstates what the hole draws from the slab, most of all where its atom is bonded to the surface. A bond here is a distance within about 0.4 Å of the sum of two covalent radii.", "scale": "The calculation gives only differences, so each functional is made to match one measured line of each element, which no shift depends on: Ru 3d5/2 at 280 eV from the Fermi level in ruthenium (as given by the X-Ray Data Booklet); C 1s at 290.84 eV in CH4 gas (as given by Wang and Chong, 2025); W 4f7/2 at 31.4 eV from the Fermi level in tungsten (as given by the X-Ray Data Booklet).", "known_errors": "Our lab check was on faces of metals, clean and with atoms or small molecules. r²SCAN missed 19 measured shifts of the substrate's own top atoms by 0.07 eV on average, or 20% of their mean size (RPBE by 0.06 eV and PBEsol by 0.06 eV), and by 0.1 at most, and had the right sign in 15 of the 15 of 0.2 eV or more. It missed 34 binding energies by 0.20 eV on average, or 0.05% (RPBE by 0.26 eV and PBEsol by 0.27 eV), and by 0.7 at most. In a change of those from one species or surface to another it missed by 0.29 eV, or 23% of the changes' mean size. That met our own marks. It had no case like this one, with such a species on this sort of substrate, so these values' errors may be larger. A transition metal's own line in a compound is less sure: r²SCAN missed 6 measured shifts of Ti, Cr, Fe and Co between gases by 0.45 eV on average, or 18% (HSE06 by 0.30 eV). The scale of Ru is set in a metallic crystal, and carries over to other materials less well. On such scales r²SCAN's binding energies of gases were off from measurements by -0.1 to +0.1 eV for Sn, -1.2 to -0.3 eV for Ti, -1.1 to -0.3 eV for Cr, +0.3 to +0.4 eV for Fe and +0.2 to +0.9 eV for Co (at most 0.3%), and no other element was tested. A distance between such a line and another element's has that error too, and shifts between like compounds should be surer. On the molecules by which we chose the PAW files, r²SCAN's shifts differed on average from those of all-electron PySCF, whose whole core relaxes, by 0.34 eV for Ru (5%; 3 molecules; 0.07 eV in the final-state part alone), 0.05 eV for C (1%; 10 molecules; 0.03 eV in the final-state part alone) and 0.07 eV for W (1%; 4 molecules; 0.03 eV in the final-state part alone). In tests on Al, Cu or Ru, a line moved by 0.02 eV on average and 0.07 at most with the holes twice as far apart, at the same coverage (6 holes, in PBEsol); by 0.01 eV on average and 0.02 at most with a finer k-mesh (6 holes, in PBEsol); by 0.04 eV on average and 0.14 at most with a cutoff of 600 eV and exact projectors (6 holes, in r²SCAN). At the top of a tall species the holes' distance moved one by 0.11 eV. No thicker slab of a metal was tested. No shift of a surface species from a free molecule was checked against measurements, and such a one also has the error of the face's vacuum level. The lines are for this coverage, and include the field of the species in the other cells. In three PBEsol tests outside metals, a quarter of the coverage moved a line by 0.14 to 0.37 eV, or 14 to 27% of the species' change to the vacuum level. A line also depends on its structure: bonds 0.02 Å shorter moved one molecule's Hf 4f by 0.22 eV.", "doubts_on_the_structure": ["It counts as whole, but has 6 Ru–C bonds stretched by over 18%, and so has gone part of the way to a reaction."], "not_calculated": "The lines of 3 further sorts of atom in or beside the species.", "substrate": {"about": "Its own lines are of a hole in a supercell of 64 atoms of the bulk crystal, at the slab's calculated lattice. The scales' crystals have lattices of their own, so even a pure metal's line can differ a little from the one that sets its scale.", "binding_energy_eV": {"W 4f7/2": {"r²SCAN": 31.39, "RPBE": 31.39, "PBEsol": 31.39}}, "clean_face's_work_function_eV": {"r²SCAN": 4.92, "RPBE": 4.68, "PBEsol": 4.92}, "work_function_with_the_species_in_r²SCAN_eV": 3.57}, "lines": [{"line": "Ru 3d5/2", "atom": "Ru1", "which_is": "Ru in Ru(C6H6)(chd), bonded to 4 C, and to 4 W of the surface", "atoms_like_it_with_itself": 1, "bond_lengths_ang": {"C": [2.15, 2.2, 2.22, 2.24], "surface W": [2.36, 2.61, 2.86, 2.93]}, "height_over_the_clean_face's_outermost_heavy_atom_ang": 1.9, "binding_energy_eV": {"r²SCAN": 279.53, "RPBE": 279.54, "PBEsol": 279.51}, "shifts": [{"from": "free Ru(C6H6)(chd)'s Ru bonded to 10 C", "eV": {"r²SCAN": -0.89, "RPBE": -1.06, "PBEsol": -0.91}, "initial-state_part_in_r²SCAN_eV": 1.62, "final-state_part_in_r²SCAN_eV": -2.51}], "in_r²SCAN": {"bader_charge_without_and_with_the_hole_e": [-0.1, -0.36], "species'_gain_of_bader_electrons_with_the_hole": 1.05, "correction_for_the_hole's_images_already_included_eV": 0.0}}, {"line": "C 1s", "atom": "C2", "which_is": "C in Ru(C6H6)(chd), bonded to H and 2 C, and to 3 W of the surface", "atoms_like_it_with_itself": 1, "bond_lengths_ang": {"H": [1.11], "C": [1.49, 1.52], "surface W": [2.32, 2.45, 2.7]}, "height_over_the_clean_face's_outermost_heavy_atom_ang": 1.9, "binding_energy_eV": {"r²SCAN": 284.75, "RPBE": 284.78, "PBEsol": 284.89}, "shifts": [{"from": "free Ru(C6H6)(chd)'s C bonded to H, 2 C and Ru (the mean of 6 such atoms, at 290.33 eV in r²SCAN, which lie from 290.23 to 290.40)", "eV": {"r²SCAN": -0.66, "RPBE": -0.76, "PBEsol": -0.6}, "initial-state_part_in_r²SCAN_eV": 1.86, "final-state_part_in_r²SCAN_eV": -2.52}], "in_r²SCAN": {"bader_charge_without_and_with_the_hole_e": [-0.39, -1.18], "species'_gain_of_bader_electrons_with_the_hole": 0.84, "correction_for_the_hole's_images_already_included_eV": 0.0}}, {"line": "C 1s", "atom": "C3", "which_is": "C in Ru(C6H6)(chd), bonded to H and 2 C, and to 2 W of the surface", "atoms_like_it_with_itself": 3, "bond_lengths_ang": {"H": [1.09], "C": [1.46, 1.49], "surface W": [2.46, 2.49]}, "height_over_the_clean_face's_outermost_heavy_atom_ang": 2.1, "binding_energy_eV": {"r²SCAN": 284.32, "RPBE": 284.34, "PBEsol": 284.46}, "shifts": [{"from": "free Ru(C6H6)(chd)'s C bonded to H, 2 C and Ru (the mean of 6 such atoms, at 290.33 eV in r²SCAN, which lie from 290.23 to 290.40)", "eV": {"RPBE": -1.2, "PBEsol": -1.03}, "initial-state_part_in_r²SCAN_eV": 1.4, "final-state_part_in_r²SCAN_eV": -2.5}], "in_r²SCAN": {"bader_charge_without_and_with_the_hole_e": [-0.32, -1.21], "species'_gain_of_bader_electrons_with_the_hole": 0.89, "range_of_the_like_atoms'_initial-state_shifts_from_this_one_eV": [-0.12, 0.17], "correction_for_the_hole's_images_already_included_eV": 0.0}}, {"line": "C 1s", "atom": "C4", "which_is": "C in Ru(C6H6)(chd), bonded to H and 2 C, and to W of the surface", "atoms_like_it_with_itself": 2, "bond_lengths_ang": {"H": [1.09], "C": [1.48, 1.49], "surface W": [2.28]}, "height_over_the_clean_face's_outermost_heavy_atom_ang": 2.3, "binding_energy_eV": {"r²SCAN": 283.64, "RPBE": 283.7, "PBEsol": 283.82}, "shifts": [{"from": "free Ru(C6H6)(chd)'s C bonded to H, 2 C and Ru (the mean of 6 such atoms, at 290.33 eV in r²SCAN, which lie from 290.23 to 290.40)", "eV": {"r²SCAN": -1.77, "RPBE": -1.84, "PBEsol": -1.67}, "initial-state_part_in_r²SCAN_eV": 0.68, "final-state_part_in_r²SCAN_eV": -2.45}], "in_r²SCAN": {"bader_charge_without_and_with_the_hole_e": [-0.24, -1.17], "species'_gain_of_bader_electrons_with_the_hole": 0.9, "range_of_the_like_atoms'_initial-state_shifts_from_this_one_eV": [0.0, 0.18], "correction_for_the_hole's_images_already_included_eV": 0.0}}, {"line": "C 1s", "atom": "C5", "which_is": "C in Ru(C6H6)(chd), bonded to H, 2 C and Ru, and to W of the surface", "atoms_like_it_with_itself": 1, "bond_lengths_ang": {"H": [1.09], "C": [1.43, 1.52], "Ru": [2.22], "surface W": [2.48]}, "height_over_the_clean_face's_outermost_heavy_atom_ang": 2.5, "binding_energy_eV": {"r²SCAN": 284.43, "RPBE": 284.47, "PBEsol": 284.58}, "shifts": [{"from": "free Ru(C6H6)(chd)'s C bonded to H, 2 C and Ru (the mean of 6 such atoms, at 290.33 eV in r²SCAN, which lie from 290.23 to 290.40)", "eV": {"r²SCAN": -0.98, "RPBE": -1.07, "PBEsol": -0.91}, "initial-state_part_in_r²SCAN_eV": 1.41, "final-state_part_in_r²SCAN_eV": -2.39}], "in_r²SCAN": {"bader_charge_without_and_with_the_hole_e": [-0.32, -1.18], "species'_gain_of_bader_electrons_with_the_hole": 0.89, "correction_for_the_hole's_images_already_included_eV": 0.0}}, {"line": "C 1s", "atom": "C6", "which_is": "C in Ru(C6H6)(chd), bonded to H, 2 C and Ru", "atoms_like_it_with_itself": 2, "bond_lengths_ang": {"H": [1.09], "C": [1.44, 1.51], "Ru": [2.15]}, "height_over_the_clean_face's_outermost_heavy_atom_ang": 3.6, "binding_energy_eV": {"r²SCAN": 283.81, "RPBE": 283.87, "PBEsol": 284.0}, "shifts": [{"from": "free Ru(C6H6)(chd)'s C bonded to H, 2 C and Ru (the one at 289.13 eV in r²SCAN, 1.43, 1.52 and 2.16 Å from its heavy neighbours)", "eV": {"r²SCAN": -0.4, "RPBE": -0.58, "PBEsol": -0.44}, "initial-state_part_in_r²SCAN_eV": 1.69, "final-state_part_in_r²SCAN_eV": -2.09}], "in_r²SCAN": {"bader_charge_without_and_with_the_hole_e": [-0.14, -1.13], "species'_gain_of_bader_electrons_with_the_hole": 0.91, "range_of_the_like_atoms'_initial-state_shifts_from_this_one_eV": [0.0, 0.2], "correction_for_the_hole's_images_already_included_eV": -0.03}}, {"line": "C 1s", "atom": "C7", "which_is": "C in Ru(C6H6)(chd), bonded to H, 2 C and Ru", "atoms_like_it_with_itself": 1, "bond_lengths_ang": {"H": [1.09], "C": [1.44, 1.47], "Ru": [2.24]}, "height_over_the_clean_face's_outermost_heavy_atom_ang": 2.8, "binding_energy_eV": {"r²SCAN": 284.34, "RPBE": 284.37, "PBEsol": 284.47}, "shifts": [{"from": "free Ru(C6H6)(chd)'s C bonded to H, 2 C and Ru (the one at 289.69 eV in r²SCAN, 1.42, 1.43 and 2.13 Å from its heavy neighbours)", "eV": {"r²SCAN": -0.44, "RPBE": -0.61, "PBEsol": -0.47}, "initial-state_part_in_r²SCAN_eV": 1.88, "final-state_part_in_r²SCAN_eV": -2.32}], "in_r²SCAN": {"bader_charge_without_and_with_the_hole_e": [-0.2, -1.21], "species'_gain_of_bader_electrons_with_the_hole": 0.84, "correction_for_the_hole's_images_already_included_eV": -0.01}}, {"line": "C 1s", "atom": "C8", "which_is": "C in Ru(C6H6)(chd), bonded to 2 H and 2 C", "atoms_like_it_with_itself": 2, "bond_lengths_ang": {"H": [1.09], "C": [1.51, 1.53]}, "height_over_the_clean_face's_outermost_heavy_atom_ang": 3.9, "binding_energy_eV": {"r²SCAN": 285.03, "RPBE": 285.05, "PBEsol": 285.07}, "shifts": [{"from": "free Ru(C6H6)(chd)'s C bonded to 2 H and 2 C", "eV": {"r²SCAN": 0.21, "RPBE": 0.01, "PBEsol": 0.14}, "initial-state_part_in_r²SCAN_eV": 2.01, "final-state_part_in_r²SCAN_eV": -1.8}], "in_r²SCAN": {"bader_charge_without_and_with_the_hole_e": [0.04, -1.04], "species'_gain_of_bader_electrons_with_the_hole": 0.78, "range_of_the_like_atoms'_initial-state_shifts_from_this_one_eV": [0.0, 0.32], "correction_for_the_hole's_images_already_included_eV": -0.06}}, {"line": "W 4f7/2", "atom": "W9", "which_is": "surface W bonded to 10 W, and to 2 C and Ru of the species", "atoms_like_it_with_itself": 2, "bond_lengths_ang": {"W": "2.69 to 3.21", "species C": [2.32, 2.48], "species Ru": [2.86]}, "height_over_the_clean_face's_outermost_heavy_atom_ang": 0.0, "binding_energy_eV": {"r²SCAN": 31.17, "RPBE": 31.19, "PBEsol": 31.2}, "shifts": [{"from": "the substrate's own line", "eV": {"r²SCAN": -0.22, "RPBE": -0.2, "PBEsol": -0.19}, "initial-state_part_in_r²SCAN_eV": -0.11, "final-state_part_in_r²SCAN_eV": -0.11}], "in_r²SCAN": {"bader_charge_without_and_with_the_hole_e": [0.34, -0.27], "range_of_the_like_atoms'_initial-state_shifts_from_this_one_eV": [0.0, 0.14], "correction_for_the_hole's_images_already_included_eV": 0.0}}, {"line": "W 4f7/2", "atom": "W10", "which_is": "surface W bonded to H and 10 W", "atoms_like_it_with_itself": 1, "bond_lengths_ang": {"H": [2.22], "W": "2.66 to 3.23"}, "height_over_the_clean_face's_outermost_heavy_atom_ang": 0.0, "binding_energy_eV": {"r²SCAN": 31.21, "RPBE": 31.21, "PBEsol": 31.22}, "shifts": [{"from": "the substrate's own line", "eV": {"r²SCAN": -0.18, "RPBE": -0.18, "PBEsol": -0.17}, "initial-state_part_in_r²SCAN_eV": -0.03, "final-state_part_in_r²SCAN_eV": -0.15}], "in_r²SCAN": {"bader_charge_without_and_with_the_hole_e": [0.03, -0.54], "correction_for_the_hole's_images_already_included_eV": 0.0}}, {"line": "W 4f7/2", "atom": "W11", "which_is": "surface W bonded to 10 W, and to 3 C of the species", "atoms_like_it_with_itself": 1, "bond_lengths_ang": {"W": "2.75 to 3.18", "species C": [2.13, 2.45, 2.49]}, "height_over_the_clean_face's_outermost_heavy_atom_ang": 0.1, "binding_energy_eV": {"r²SCAN": 31.29, "RPBE": 31.29, "PBEsol": 31.29}, "shifts": [{"from": "the substrate's own line", "eV": {"r²SCAN": -0.1, "RPBE": -0.1, "PBEsol": -0.11}, "initial-state_part_in_r²SCAN_eV": 0.0, "final-state_part_in_r²SCAN_eV": -0.1}], "in_r²SCAN": {"bader_charge_without_and_with_the_hole_e": [0.39, -0.21], "correction_for_the_hole's_images_already_included_eV": 0.0}}, {"line": "W 4f7/2", "atom": "W12", "which_is": "surface W bonded to H and 10 W, and to C of the species", "atoms_like_it_with_itself": 1, "bond_lengths_ang": {"H": [2.05], "W": "2.66 to 3.18", "species C": [2.28]}, "height_over_the_clean_face's_outermost_heavy_atom_ang": 0.0, "binding_energy_eV": {"r²SCAN": 31.11, "RPBE": 31.12, "PBEsol": 31.12}, "shifts": [{"from": "the substrate's own line", "eV": {"r²SCAN": -0.28, "RPBE": -0.27, "PBEsol": -0.27}, "initial-state_part_in_r²SCAN_eV": -0.18, "final-state_part_in_r²SCAN_eV": -0.1}], "in_r²SCAN": {"bader_charge_without_and_with_the_hole_e": [0.18, -0.42], "correction_for_the_hole's_images_already_included_eV": 0.0}}], "agreement_of_the_functionals": {"shifts_whose_sign_they_agree_on": 11, "shifts_whose_sign_they_disagree_on": 0, "other_shifts_within_0.1_eV_of_zero_in_one_or_more": 1, "their_mean_span": "0.12 eV, or 20% of the shifts' mean size"}, "clean_face's_top_atoms'_binding_energies_in_r²SCAN_eV": ["W bonded to 10 W, 0.0 Å deep: 31.16", "W bonded to 14 W, 2.2 Å deep: 31.40"], "structure": {"about": "In Å, with z along the outward normal. The atoms with lines are numbered, and the rest of the species and the slab's nearest atoms follow.", "cell_ang": [[10.951, 0.0, 0.0], [-3.65, 10.325, 0.0], [0.0, 0.0, 22.0]], "atoms": ["Ru1 0.00 0.00 0.00", "C2 2.91 -1.99 -0.02", "C3 4.31 0.06 0.22", "C4 3.09 0.88 0.42", "C5 1.76 -1.22 0.60", "C6 -0.92 0.88 1.73", "C7 -2.00 0.49 0.87", "C8 -0.75 2.34 2.04", "W9 1.66 -1.38 -1.87", "W10 -0.07 3.84 -1.91", "W11 4.45 -1.35 -1.82", "W12 -2.87 3.84 -1.93", "C 4.25 -1.40 0.30", "C 1.95 0.14 1.02", "H 5.23 0.48 0.61", "H 4.91 -1.93 0.97", "H 2.87 -3.06 0.28", "H 1.13 -1.86 1.22", "H 1.71 0.40 2.04", "H 3.30 1.83 0.92", "C -1.03 3.26 0.84", "C -2.86 1.50 0.23", "C -2.24 2.83 0.02", "H -1.18 4.29 1.18", "H -0.08 3.26 0.24", "H 0.26 2.55 2.43", "H -1.45 2.61 2.84", "H -0.70 0.21 2.56", "H -2.47 -0.48 1.01", "H -3.93 1.52 0.50", "H -3.07 3.60 0.10", "W -1.98 1.24 -1.77", "W 3.51 1.24 -1.78", "W 2.63 -3.89 -1.91", "W 0.81 1.25 -1.83", "W -4.64 1.23 -1.89", "W -1.07 -1.40 -1.92", "W -3.75 2.52 -4.06", "W 0.79 5.12 -4.07", "W -1.94 5.12 -4.09", "W 0.78 -2.63 -4.09", "W -1.01 2.54 -4.06", "W 2.62 3.83 -1.93", "W -3.79 6.39 -1.94", "W 2.62 -0.04 -4.05", "W -5.60 3.80 -1.94", "W 7.19 -1.39 -1.96", "W 5.39 -3.94 -1.91", "W 5.35 -0.02 -4.08", "W 3.52 -2.63 -4.09", "W -4.68 5.12 -4.09", "W 1.73 2.54 -4.09", "W -0.13 -0.04 -4.06", "W 6.25 -2.62 -4.07"]}, "run_times": ["the ground state of a slab in VASP, in PBEsol and then RPBE and then r²SCAN (91 atoms): 7,789 s on 16 vCPUs (Intel Xeon).", "a core hole of a slab in VASP, in PBEsol and then RPBE and then r²SCAN, 12 runs (91 atoms): 2,702 to 11,438 s each on 16 vCPUs (AMD EPYC, Intel Xeon)."]}